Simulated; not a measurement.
{"formula": "ZrV2B2", "space_group": "I4/mmm", "property": "orbital make-up of the electronic states", "method": {"name": "r²SCAN, with Löwdin's projections of the states", "program": "our DFT code", "known_error": "In our tests on 61 crystals, our DFT code and VASP agreed within 0.05 eV on a centre and 1 point on a share nine times in ten, but another choice of orbitals often changes a share by 10 to 60% of itself, and typically moves a centre by 0.1 eV, or by 0.3 for an early metal's d and 0.7 for a metal's p."}, "notes": ["Our DFT code projects the states on free atoms' orbitals, made orthogonal by Löwdin's method, and our own script averages over energy, so counts and shares are approximate.", "A shell's centre is the mean energy of the middle 80% of its filled states, over all its element's atoms, and its marks are the means around their 10% and 90% points. Its count includes its share of the bonds, so a formally empty shell has one too.", "Energies are from the Fermi level, and states are counted down to −17 eV. A shell may have gaps between its marks, so its centre is a mean and needn't be a level. Weight in a distant band can pull a mark far out, and the centre too.", "Densities of states are of both spins, and are converged to about 5%, except beside narrow peaks and in dips. Those at the Fermi level are averaged over about 0.1 eV, so beside a steep edge they take in its tail.", "The rest of the states lies in shells that aren't named, such as most elements' outer s, or in no orbital, as between the atoms. Most metals' empty p shells aren't projected on, so their neighbours' counts and shares take in part of that weight."], "structure": {"cell": {"a": 3.417, "c": 9.969}, "sites": [["Zr", "2a", 0, 0, 0], ["V", "4d", 0, 0.5, 0.25], ["B", "4e", 0, 0, 0.4111]], "relaxed_in": "r²SCAN", "starting_structure": "a calculated one from the Open Quantum Materials Database"}, "values": {"filled_shells": {"Zr 4d": {"electrons_per_atom": 2.9, "centre_eV": -2.54, "lower_mark_eV": -6.9, "upper_mark_eV": -0.8}, "V 3d": {"electrons_per_atom": 3.9, "centre_eV": -1.61, "lower_mark_eV": -4.1, "upper_mark_eV": -0.4}, "B 2p": {"electrons_per_atom": 2.6, "centre_eV": -3.04, "lower_mark_eV": -6.0, "upper_mark_eV": -1.1}}, "states_at_the_fermi_level_per_eV_per_atom": 0.42, "mean_states_per_eV_per_atom_in_ranges_from_the_fermi_level": {"−1.5 to 0 eV": 0.76, "−0.3 to 0 eV": 0.59, "0 to 0.3 eV": 0.37, "0 to 1.5 eV": 0.34}, "shares_at_the_fermi_level_percent": {"V 3d": 68, "Zr 4d": 13, "B 2p": 13, "the rest": 5}, "states_at_the_fermi_level_per_eV_per_atom_of_its_element": {"Zr 4d": 0.28, "V 3d": 0.72, "B 2p": 0.14}}, "ground_state": {"method": "r²SCAN", "program": "our DFT code", "energy_above_hull_meV_per_atom": 61, "magnetic_order": "none"}, "notes_on_the_results": {"notes": ["Within 1.5 eV of the Fermi level the density of states, per eV and atom and averaged over about 0.1 eV, is highest (0.99) at −0.95 eV. It stays above half of that from −2.78 to −0.08 eV, which reaches beyond those 1.5 eV. Within 1.5 eV of the Fermi level it is lowest (0.29) at +0.70 eV."]}, "run_times": {"this_property": ["Our DFT code, r²SCAN single point with density of states (5 atoms, 11×11×11 k-mesh, 20×20×20 k-mesh for the density of states): 27 s on 4 vCPUs (AMD EPYC)."]}}